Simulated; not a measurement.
{"formula": "AgNi(SO4)2", "space_group": "C2/m", "property": "band gap", "method": {"name": "HSE06, without phonons or spin–orbit coupling", "program": "dft", "known_error": "In our tests on 44 magnetic insulators of 3d metals, HSE06 missed the measured gap, mostly an edge of absorption, by 0.7 eV on average, and was usually too wide."}, "notes": ["Whether the gap is direct is judged in the zone of the magnetic cell, which is twice as large as the crystal's primitive cell and folds its bands.", "HSE06 can hold up moments and open a false gap in a compound that is really a metal, as many with one d electron or a mixed valence are.", "The remaining notes are on the crystal's structure and ground state.", "r²SCAN+U can choose the wrong magnetic order, or give one to a crystal that really has none."], "caution": "The crystal's structure or ground state is in some doubt; see the notes after the results.", "values": {"band_gap_eV": 1.31, "gap_type": "indirect", "least_direct_gap_eV": 1.49, "sizes_of_the_largest_moments_within_atomic_spheres_μB": {"Ni": 1.75, "Ag": 0.54}}, "structure": {"cell": {"a": 8.042, "b": 5.249, "c": 6.852, "beta": 93.12}, "sites": [["Ag", "2a", 0, 0, 0], ["Ni", "2c", 0, 0, 0.5], ["S", "4i", 0.3484, 0, 0.272], ["O", "4i", 0.2405, 0, 0.4352], ["O", "4i", 0.2583, 0, 0.0776], ["O", "8j", 0.0428, 0.2691, 0.7188]], "relaxed_in": "r²SCAN+U (U = 2.4 eV on Ni)", "starting_structure": "a calculated one, made by putting other elements into a structure from the Materials Project or the Crystallography Open Database and relaxing it with the learned potential PET-OMat"}, "ground_state": {"method": "r²SCAN+U", "program": "dft", "energy_above_hull_meV_per_atom": 7, "band_gap_eV": 0.16, "magnetic_order": "antiferromagnetic"}, "notes_on_the_results": {"notes": ["The remaining notes are on the crystal's structure and ground state.", "The crystal lies 7 meV per atom above another structure of this formula, one from our own calculations in space group P-1."]}, "run_times": {"this_property": ["HSE06 single point with band energies, 3 runs (24 atoms, 24 k-points, spin-polarised): from 43 s (bands at 7 k-points) to 79 s (bands at 11 k-points) on 16 vCPUs (AMD EPYC), summing to 2.9 min."]}}